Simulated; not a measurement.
{"formula": "LaRhF6", "space_group": "Fm-3m", "property": "dielectric response", "method": {"name": "r²SCAN perturbation theory, at 0 K", "program": "dft", "known_error": "In our tests against measurements, in r²SCAN, electronic permittivities under 5, in transition metals' compounds, were typically 10% off (4 crystals), and static ones under 20 were 4% off (85, mostly measured at room temperature)."}, "notes": ["The indices and the reflectance, at normal incidence, hold well below the gap and above the vibrations, and the polarisability is by Clausius and Mossotti's relation.", "Tensors have x along a and y in the plane of a and b, and a Born tensor is that of the atom at its site's listed position, with a row for each direction of the field.", "The listed frequencies are harmonic, at Γ and transverse, with each degenerate set given once, and a negative one is imaginary. Stability away from Γ wasn't calculated.", "The remaining notes are on the crystal's structure and ground state.", "In our tests on compounds of Rh, Ir, Pd, Pt or Au with oxygen or a halogen, the gap in r²SCAN was typically 30 to 50% narrower than HSE06's, which may itself be too wide."], "caution": "Some of these results are doubtful; see the notes after them.", "structure": {"cell": {"a": 8.586}, "sites": [["La", "4a", 0, 0, 0], ["Rh", "4b", 0.5, 0.5, 0.5], ["F", "24e", 0.2702, 0, 0]], "relaxed_in": "r²SCAN", "starting_structure": "a calculated one from the Alexandria database"}, "values": {"static_permittivity": 5.17, "electronic_permittivity": 2.37, "ionic_permittivity": 2.8, "refractive_index": 1.54, "principal_refractive_indices": [1.539, 1.539, 1.539], "birefringence": 0.0, "reflectance_below_the_gap": 0.045, "electronic_polarisability_Å3_per_formula_unit": 11.8, "static_permittivity_tensor": [[5.17, 0, 0], [0, 5.17, 0], [0, 0, 5.17]], "electronic_permittivity_tensor": [[2.37, 0, 0], [0, 2.37, 0], [0, 0, 2.37]], "born_charges_e": [{"site": "La", "mean": 4.43}, {"site": "Rh", "mean": 3.03}, {"site": "F", "mean": -1.24, "tensor": [[-2.83, 0, 0], [0, -0.45, 0], [0, 0, -0.45]]}], "infrared_active_frequencies_cm-1": [169, 276, 503], "permittivity_that_each_adds": [1.52, 0.12, 1.17], "other_optical_frequencies_cm-1": [-28, 194, 194, 546, 627], "highest_polar_longitudinal_frequency_cm-1": 621}, "ground_state": {"method": "r²SCAN", "program": "dft", "energy_above_hull_meV_per_atom": 105, "magnetic_order": "none"}, "notes_on_the_results": {"notes": ["Of the 2.80 that the ions add to the mean permittivity, 1.52 comes from the vibration at 169 cm⁻¹ (kinetic energy 52% La and 42% F) and 1.17 from that at 503 cm⁻¹ (74% F and 26% Rh).", "The lowest optical vibration's kinetic energy is 100% F, and the highest one's 100% F.", "The lowest frequency is too near zero to tell whether the crystal would distort, since for such a vibration a real one under 29 cm⁻¹ can't be told from an imaginary one.", "The structure's symmetry forbids piezoelectricity."]}, "run_times": {"this_property": ["r²SCAN DFPT Γ-point phonons, permittivity and Born charges with their ground state (8 atoms, 5×5×5 k-mesh, further k-points of its own for the field's response): 20 s on 16 vCPUs (Intel Xeon)."]}}